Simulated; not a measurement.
{"formula": "Hf6SnSb2", "space_group": "P-62m", "property": "relaxed structure and formation energy", "method": {"name": "r²SCAN", "program": "dft", "known_error": "On compounds other than oxides and halides in our tests, it missed measured formation enthalpies by 0.06 eV per atom and volumes by 1.6% on average. Its competing phases and elements may have used any of our builds. Put on one zero, their energies agreed within 0.13 meV per atom in nine of ten, but about one magnetic run in fifty ended in another state."}, "notes": ["A learned potential took the relaxation's first steps, and DFT finished it. No distortion of lower symmetry was looked for, except any that an order of spins or orbitals brings, so the crystal may be unstable against one.", "The values with spin–orbit coupling rest on a further run, with no atom moved. All the others leave it out.", "The hull is built from a list of measured and predicted phases of these elements, in the same method. Most of those were relaxed by a learned potential and then loosely by DFT, which in a few left the potential's cell as it was.", "In our tests the cohesive energies of 22 transition metals missed by 0.4 eV per atom on average, and a compound carries its elements' errors in proportion.", "The states at the Fermi level are averaged over about 0.1 eV.", "A label such as Hf1 counts that element's sites, in the structure's order.", "The formation energy is relative to hcp Hf, grey Sn and rhombohedral Sb.", "Our list of phases has no other structure of this formula, so none was compared.", "r²SCAN puts grey tin, the reference for Sn, about 0.1 eV per atom too far below white tin, the metal (against the real difference in Mehl et al., arXiv:2010.07168). So a metal's formation energy can be about 0.1 eV too high for each Sn atom, as our fit to measured intermetallics also finds, with a wide scatter. That changes its energy above the hull only where elemental Sn is a competing phase."], "structure": {"cell": {"a": 7.564, "c": 3.993}, "sites": [["Hf", "3f", 0.4063, 0, 0], ["Hf", "3g", 0.7446, 0, 0.5], ["Sn", "1a", 0, 0, 0], ["Sb", "2d", "1/3", "2/3", 0.5]], "relaxed_in": "r²SCAN", "before_relaxation": {"source": "a calculated one from the Alexandria database", "space_group": "P-62m", "cell": {"a": 7.605, "c": 3.994}, "sites": [["Hf", "3f", 0.4062, 0, 0], ["Hf", "3g", 0.7436, 0, 0.5], ["Sn", "1a", 0, 0, 0], ["Sb", "2d", "1/3", "2/3", 0.5]]}}, "values": {"formation_energy_eV_per_atom": -0.442, "energy_above_hull_meV_per_atom": 42, "cohesive_energy_eV_per_atom": 5.61, "band_gap_eV": 0.0, "states_at_fermi_level_per_eV_per_atom": 0.29, "unenhanced_sommerfeld_coefficient_mJ_per_K2_per_mol_of_atoms": 0.68, "density_g_per_cm3": 12.03, "volume_Å3_per_atom": 21.99, "magnetic_order": "none", "formation_energy_with_spin_orbit_eV_per_atom": -0.446, "band_gap_with_spin_orbit_eV": 0.0, "states_at_fermi_level_with_spin_orbit_per_eV_per_atom": 0.31, "dimensions_of_bonding": 3, "is_polar": false, "nearest_neighbours_Å": {"Hf–Sn": 2.78, "Hf–Sb": 2.86}, "neighbours": {"Hf1": "4 Sb at 3.04 Å, 1 Sn at 3.07 Å and 6 Hf (2 at 3.25 and 4 at 3.35 Å)", "Hf2": "2 Sn at 2.78 Å, 2 Sb at 2.86 Å and 8 Hf (2 at 3.25 and 6 at 3.35 Å)", "Sn": "9 Hf (6 at 2.78 and 3 at 3.07 Å) [tricapped trigonal prism]", "Sb": "9 Hf (3 at 2.86 and 6 at 3.04 Å)"}, "shortest_distances_of_other_pairs_Å": {"Sn–Sn": 3.99, "Sb–Sb": 3.99}, "lowest_mixture_of_other_formulas": [{"formula": "Hf2Sb", "space_group": "Pnnm", "share_of_atoms": 0.556, "formation_energy_eV_per_atom": -0.524, "structure_is_by_analogy": true}, {"formula": "Hf5Sn3", "space_group": "P6_3/mcm", "share_of_atoms": 0.296, "formation_energy_eV_per_atom": -0.433, "structure_is_from": "the Materials Project"}, {"formula": "Hf3Sb", "space_group": "I-4", "share_of_atoms": 0.148, "formation_energy_eV_per_atom": -0.439, "structure_is_from": "the Materials Project"}], "energy_above_that_mixture_meV_per_atom": 42}, "notes_on_the_results": {"notes": ["No lower state came from starting with parallel spins.", "It has no gap, as the valence and conduction bands overlap, by at least 0.52 eV.", "With spin–orbit coupling it has no gap, as the valence and conduction bands overlap by at least 0.39 eV. Without it there is none, as they overlap by at least 0.52 eV. The two overlaps come from different k-points, so a change in them needn't all be the coupling's."]}, "run_times": {"relaxation_and_ground_state": ["The learned potential PET-MAD, first guess at the structure, which DFT may not use (9 atoms): 11 s on 4 vCPUs (Intel Xeon).", "r²SCAN single point, 5 runs (9 atoms): from 25 s (225 k-points, light settings) to 48 s (225 k-points, spin-polarised, light settings) on 4 vCPUs (Intel Xeon), summing to 3.0 min.", "r²SCAN relaxation (9 atoms, 250 k-points, 6 steps): 31 s on 4 vCPUs (AMD EPYC).", "r²SCAN single point with band energies, 2 runs (9 atoms, 270 k-points): 27 s (bands at 128 k-points) and 73 s (bands at 345 k-points) on 16 vCPUs (Intel Xeon).", "r²SCAN single point with band energies, 2 runs (9 atoms, 270 k-points): 33 s (bands at 14 k-points) and 39 s (bands at 12 k-points) on 4 vCPUs (Intel Xeon).", "r²SCAN single point with density of states (9 atoms, 128 k-points, 1,024-point k-mesh for the density of states): 33 s on 4 vCPUs (Intel Xeon).", "r²SCAN+SOC single point with density of states (9 atoms, 128 k-points, 1,024-point k-mesh for the density of states): 21 s on 16 vCPUs (AMD EPYC).", "r²SCAN+SOC single point with band energies (9 atoms, 128 k-points, bands at 10 k-points): 27 s on 16 vCPUs (Intel Xeon).", "Together these used 61 vCPU-minutes."]}}